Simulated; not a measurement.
{"formula": "VCoRh", "space_group": "Cm", "property": "electric field gradients and quadrupole couplings", "method": {"name": "r²SCAN", "program": "dft", "known_error": "In our tests on 74 crystals, none a known magnet or with a U, 83 quadrupole couplings lay typically 10% from the measured ones, but small ones can be far off, and in four salts with nearly degenerate d orbitals Fe's Mössbauer splittings were mostly 1.6 to 3 times too large."}, "notes": ["The gradients are for atoms at rest. Vzz is the tensor's principal value of largest size. A coupling is the size of eQVzz/h, for the isotope's tabulated quadrupole moment Q (Stone, IAEA, INDC(NDS)-0833, 2021). A site's number counts its element's sites in the structure's order.", "The gradients are those of the magnetic state, whose order, uneven filling of the orbitals or slight distortion can give a site a gradient or an asymmetry that the structure's symmetry forbids. Where it makes a site's atoms differ, the largest is given. An NQR line leaves out the hyperfine field of that order, which would split it.", "The remaining notes are on the crystal's structure and ground state.", "r²SCAN puts the magnetic metals Cr, Fe and Co too low in energy beside many of their compounds, so one that has been made can seem unstable, most of all where that element is among its competing phases.", "r²SCAN can give a metal moments that are too large, or that the real one lacks, and can choose the wrong order."], "caution": "Some of these results are doubtful; see the notes after them.", "structure": {"cell": {"a": 8.032, "b": 3.766, "c": 5.168, "beta": 105.33}, "sites": [["V", "2a", 0, 0, 0], ["V", "2a", 0.3051, 0, 0.6104], ["Co", "2a", 0.3261, 0, 0.1332], ["Co", "2a", 0.6472, 0, 0.2934], ["Rh", "2a", 0.6597, 0, 0.8076], ["Rh", "2a", 0.9753, 0, 0.4755]], "relaxed_in": "r²SCAN", "starting_structure": "a calculated one from the Alexandria database"}, "values": {"sites": {"V1": {"Vzz_1e21_V_per_m2": 0.55, "asymmetry": 0.28, "Vzz_axis": "at 82° to its shortest bond (to Co)", "isotope": "51V", "quadrupole_coupling_size_MHz": 0.689, "highest_NQR_line_MHz": 0.146}, "V2": {"Vzz_1e21_V_per_m2": 1.67, "asymmetry": 0.29, "Vzz_axis": "towards a neighbouring Co", "isotope": "51V", "quadrupole_coupling_size_MHz": 2.1, "highest_NQR_line_MHz": 0.446}, "Co1": {"Vzz_1e21_V_per_m2": 2.44, "asymmetry": 0.46, "isotope": "59Co", "quadrupole_coupling_size_MHz": 24.8, "highest_NQR_line_MHz": 5.19}, "Co2": {"Vzz_1e21_V_per_m2": -2.68, "asymmetry": 0.65, "isotope": "59Co", "quadrupole_coupling_size_MHz": 27.2, "highest_NQR_line_MHz": 5.57}, "Rh1": {"Vzz_1e21_V_per_m2": -3.15, "asymmetry": 0.87}, "Rh2": {"Vzz_1e21_V_per_m2": 3.61, "asymmetry": 0.3}}}, "ground_state": {"method": "r²SCAN", "program": "dft", "energy_above_hull_meV_per_atom": 64, "magnetic_order": "ferrimagnetic"}, "notes_on_the_results": {"notes": ["By Löwdin's projections, V1's d orbitals hold 3.87 electrons, and dxy + dx²−y² − (dxz + dyz)/2 − dz² is +0.07, with z along the axis of Vzz; V2's d orbitals hold 3.86 electrons, and dxy + dx²−y² − (dxz + dyz)/2 − dz² is +0.02, with z along the axis of Vzz. These counts move charge from anions to cations, so they compare only between sites with like neighbours, and to about 0.03 electron. A positive imbalance makes Vzz more positive, but uneven p orbitals, which aren't counted, often outweigh it.", "At Co1, Co2, Rh1 and Rh2, a coarser mesh of k-points may change the gradient by up to a quarter, or by 0.04 × 10²¹ V/m² where it is small.", "Where the asymmetry is near 1, Vzz's sign and axis say little."]}, "run_times": {"this_property": ["r²SCAN single point with electric field gradients, 2 runs (6 atoms, spin-polarised): 2.7 min (2,304 k-points) and 5.4 min (5,808 k-points) on 16 vCPUs (AMD EPYC).", "r²SCAN single point (6 atoms, 1,280 k-points, spin-polarised): 2.0 min on 16 vCPUs (AMD EPYC).", "Together these used 2.7 vCPU-hours."]}}